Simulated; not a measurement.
{"formula": "BaF", "space_group": "Fddd", "property": "lattice thermal conductivity", "of": {"temperature_K": 300}, "method": {"name": "the phonons' Boltzmann equation with three-phonon, four-phonon and isotope scattering but none by electrons, and wave-like tunnelling between branches, on forces from r²SCAN", "program": "The DFT code, phono3py 4.13 and FourPhonon 1.3, with our own scripts for the force constants", "known_error": "In our tests near 300 K, some in PBEsol, crystals that were too anharmonic for this method or had imaginary modes came out at 0.3 to 4 times the measured value."}, "notes": ["In r²SCAN the crystal has no gap, or one of under 0.1 eV. Heat that electrons carry, which is most of a good metal's, is left out, and so is their scattering of phonons. In our test, InAs, InSb and black phosphorus, whose calculated gaps are under 0.1 eV, came within 13% of their measured conductivities. Cu, TiC and θ-TaN came within 15% of the lattice's part in published calculations that have that scattering, but W was 4 times as high. Al was about 2 to 3.5 times as high as published even without it. TiN, HfN, TaC and NbC, which were checked for their high values, were 4 to 9 times as high as published lattice parts.", "The supercells' electrons are smeared by 0.2 eV, which weakens any anomaly that comes from the Fermi surface.", "Wavevectors q are in the reciprocal axes of the conventional cell."], "caution": "Some of these results are doubtful; see the notes after them.", "structure": {"origin_choice": 2, "cell": {"a": 8.568, "b": 9.884, "c": 12.493}, "sites": [["Ba", "16f", 0.125, 0.3437, 0.125], ["F", "16g", 0.125, 0.125, 0.2511]], "relaxed_in": "r²SCAN", "starting_structure": "a calculated one from the Alexandria database"}, "values": {"conductivity_W_per_m_K": null}, "ground_state": {"method": "r²SCAN", "program": "dft", "energy_above_hull_meV_per_atom": 73, "magnetic_order": "none"}, "notes_on_the_results": {"notes": ["The conductivity isn't settled, since in displacements as large as thermal motion's at 300 K the cubic forces are 30.6% of the harmonic ones, and we trust force constants of the lattice at rest only up to 30%. Its phonons' widths are on average 3.1% of their frequencies. The fitted force constants give no imaginary phonon.", "The solution itself came to 2.63 W/(m K), as a mean over directions. That and the figures below may be far off, and count as no values. In our tests, crystals that were too anharmonic mostly came out at 0.4 to 0.9 times their measured conductivities, but CuI at 4 times. The force constants were fitted to the forces in 140 randomly displaced supercells, without the long-range forces of Born charges, which need a gap.", "By direction, the solution came to 3.35 W/(m K) along a, 2.12 along b and 2.43 along c.", "The heat capacity is 1.20 MJ/(m³ K). In displacements as large as classical thermal motion's, the cubic forces are 31% of the harmonic ones. The strongest bonds set that figure, which says little of a loosely held atom. Over all the modes, most of which carry little heat, the phonons' widths are on average 3.1% of their frequencies. Four-phonon collisions make 8% of the scattering of those that carry the heat.", "Half of the heat is carried by phonons below 31 cm⁻¹, and nine tenths below 71, in a spectrum that reaches 251. Half is carried by free paths of over 41 nm, in modes that hold 1.4% of the heat capacity. Half is carried by phonons that are faster than 1.5 km/s, and half by those that live longer than 24 ps. These medians follow whichever modes still carry the heat, so more scattering can raise them.", "By frequency, in steps of 10 cm⁻¹ from zero, the shares of the heat are 5, 26, 18, 19, 10, 5, 6, 4, 2 and 2%, with 4% above 100. By branch, counted from the lowest at each wavevector, the first 6 carry 29, 27, 24, 2, 3 and 3%, and the other 18 together 12%.", "These are the 8 modes with the largest shares of the heat on this mesh of 1,260 wavevectors, each with its number of equivalent wavevectors, its frequency, speed and lifetime, and their joint share: branch 3 at q = (0, 1/7, 0), ×2, 13 cm⁻¹, 2.7 km/s, 190 ps, 2.5%; branch 3 at q = (1/9, 0, 0), ×2, 15 cm⁻¹, 3.5 km/s, 110 ps, 2.1%; branch 3 at q = (1/9, 1/7, 0), ×4, 20 cm⁻¹, 3.0 km/s, 65 ps, 1.8%; branch 1 at q = (1/9, 1/7, 1/5), ×8, 12 cm⁻¹, 1.4 km/s, 150 ps, 1.8%; branch 3 at q = (0, 0, 1/5), ×2, 16 cm⁻¹, 3.0 km/s, 90 ps, 1.7%; branch 1 at q = (1/9, 0, 1/5), ×4, 11 cm⁻¹, 1.6 km/s, 180 ps, 1.5%; branch 1 at q = (0, 1/7, 0), ×2, 7 cm⁻¹, 1.5 km/s, 350 ps, 1.4%; branch 1 at q = (1/9, 0, 0), ×2, 7 cm⁻¹, 1.5 km/s, 420 ps, 1.4%. The modes nearest Γ also stand for the longer waves that the mesh misses, so their shares, and those of the lowest frequencies, depend on the mesh.", "It would be 9% higher without four-phonon scattering, the same with one isotope of each element, and 1% higher by relaxation times. Tunnelling between modes gives 4% of it, or 0.10 W/(m K), which is left out of the shares of the heat above. Our own correction for the longest sound waves, which phono3py's mesh samples poorly, gives 10% of the conductivity. In grains of 100 nm, whose walls scatter every phonon, it is 1.68 W/(m K), or 64% as much. That includes 0.10 W/(m K) of tunnelling, which was calculated again with the walls' scattering added to the modes' widths. Of the heat in those grains, tunnelling aside, half is carried below 38 cm⁻¹ and nine tenths below 84, and the lowest three branches carry 69%. With tunnelling, the conductivity within such a grain is 2.29 W/(m K) along a, 1.23 along b and 1.52 along c. Tunnelling isn't calculated again for the mean values without four-phonon scattering and with one isotope of each element, but is held at 0.10 W/(m K).", "By the fitted force constants, the lowest optical mode at Γ is 48 cm⁻¹, moving the atoms mostly along c, with 82% of its kinetic energy on Ba and 18% on F; and the lowest mode of the waves that double the cell, at q = (1/2, 1/2, 1/2), is 35 cm⁻¹, with 91% of its kinetic energy on Ba. Under 40 cm⁻¹ the fit can be off by tens of cm⁻¹, and can hide a weak instability. A mode can be low because its atoms are heavy, so these shares needn't show which atom is held most loosely.", "A separate calculation of its harmonic spectrum, by frozen waves, found no imaginary mode at its own wavevectors."]}, "run_times": {"this_property": ["Drawing of randomly displaced supercells: 1 s on 4 vCPUs (Intel Xeon).", "r²SCAN single point, 144 runs: from 8 s (24 atoms, 18 k-points) to 80 s (40 atoms, 60 k-points) on 16 vCPUs, summing to 52 min.", "phono3py and FourPhonon, phonon Boltzmann transport with three-phonon scattering and randomly sampled four-phonon processes, after a fit of force constants to given forces (8 atoms, 1,260 three-phonon q-points): 3.0 min on 16 vCPUs (Intel Xeon).", "Together these used 15 vCPU-hours."]}}